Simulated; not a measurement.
{"formula": "MgZrSe2", "space_group": "P6_3/mmc", "property": "band gap under pressure", "method": {"name": "r²SCAN, from cells of slightly less and more volume with the shape and atoms relaxed, at 0 K", "program": "dft", "known_error": "In our tests of r²SCAN on nine mostly stiff crystals without moments, the gap's dE/d ln V was on average 1.0 eV from the measured one and its dE/dP 7 meV per GPa, though a soft crystal's error per GPa can be many times that."}, "caution": "Some of these results are doubtful; see the notes after them.", "values": {"gap_slope_with_pressure_meV_per_GPa": 2.2, "gap_slope_with_log_volume_eV": -0.19, "least_direct_gap_slope_with_log_volume_eV": -1.82, "hydrostatic_bulk_modulus_GPa": 89.7}, "structure": {"cell": {"a": 3.738, "c": 13.397}, "sites": [["Mg", "2a", 0, 0, 0], ["Zr", "2b", 0, 0, 0.25], ["Se", "4f", "1/3", "2/3", 0.1203]], "relaxed_in": "r²SCAN", "starting_structure": "a calculated one from the Open Quantum Materials Database"}, "ground_state": {"method": "r²SCAN", "program": "dft", "energy_above_hull_meV_per_atom": 82, "band_gap_eV": 0.51, "magnetic_order": "none"}, "notes_on_the_results": {"notes": ["With 2% less and more volume (steps of 0.02 in ln V), and the shape and atoms relaxed, the pressure changes by +1.87 and −1.72 GPa, which is a bulk modulus of 89.7 GPa. Each 1% of volume changes a by 0.38% and c by 0.25%.", "The r²SCAN gap changes by +4 meV when squeezed and by −4 meV when stretched, so dE/d ln V is −0.19 eV and dE/dP is 2.2 meV per GPa.", "The least direct gap changes by +36 meV when squeezed and by −37 meV when stretched, so its dE/d ln V is −1.82 eV and its dE/dP is 20.3 meV per GPa.", "A slope of under 1 eV in the volume is within the method's error, so even its sign is unsure.", "The remaining notes are on the crystal's structure and ground state.", "At its size, the gap in r²SCAN is typically 20 to 40% too narrow, by our tests, and can be under half the real one."]}, "run_times": {"this_property": ["r²SCAN relaxation in a fixed cell, 5 runs (8 atoms, 300 k-points): from 8 s (2 steps) to 13 s (3 steps) on 4 vCPUs, summing to 50 s.", "r²SCAN single point with band energies, 3 runs (8 atoms, bands at 42 k-points): from 7 s (192 k-points) to 8 s (243 k-points) on 4 vCPUs (AMD EPYC), summing to 23 s.", "Together these used 4.9 vCPU-minutes."]}}